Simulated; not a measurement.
{"formula": "BaSm2PtO5", "space_group": "P4/mbm", "property": "point defect", "of": {"defect": "Zr on Sm's site"}, "method": {"name": "HSE06 supercell at one k-point, with the atoms held where r²SCAN left them after a search in PBEsol, and corrected for its size", "program": "VASP 6.6.1, with our DFT code for the band gap and the permittivities, and pydefect 0.10.1 for the correction"}, "notes": ["Charges from +1 to −3 were calculated, in a supercell of 72 atoms whose images lie 11.1 Å apart. There, at one mean-value k-point, away from Γ, VASP relaxed 19 defect structures with PBEsol, and then, with r²SCAN, the best at each charge that the defect held. A relaxation stops, often at its first step in the second functional, once it is predicted to gain under 4 meV more in the first or 8 meV in the second, and that gain is counted. One that runs out of steps may have up to 50 meV left. The size correction (after Kumagai and Oba) uses a static permittivity of 23 to 24 by axis.", "Where Zr has a partly filled d or f shell, its levels are less sure, since its structures and spins come from semilocal functionals, and a hybrid too can misplace such a shell.", "Only the nearest neighbours are listed, so longer bonds may be left out.", "The remaining notes are on the crystal's structure and ground state.", "Sm is calculated as trivalent, with its 4f electrons held in the core, so their moment and levels are left out. Its PAW file is pslibrary's, regenerated with an added f projector that was set by agreement with VASP.", "Sm's empty 4f level may really lie below the conduction band, and narrow the gap.", "The gap in r²SCAN is usually too narrow, unless a real 4f level lies inside it.", "With spin–orbit coupling a gap in r²SCAN is usually too narrow, so it needn't be nearer the real one than the gap without.", "The ground state's values with spin–orbit coupling are our DFT code's without it, plus the changes that VASP finds in r²SCAN, since our DFT code can't add it with our PAW files that hold 4f electrons in the core."], "caution": "Some of these results are doubtful; see the notes after them.", "structure": {"cell": {"a": 6.683, "c": 5.915}, "sites": [["Ba", "2a", 0, 0, 0], ["Sm", "4h", 0.1734, 0.6734, 0.5], ["Pt", "2d", 0, 0.5, 0], ["O", "2b", 0, 0, 0.5], ["O", "8k", 0.3603, 0.8603, 0.256]], "relaxed_in": "r²SCAN", "starting_structure": "a measured one from the Crystallography Open Database"}, "values": {"host_band_gap_eV": 3.9, "stable_charges": [1, 0, -1, -3], "further_charges_may_be_stable": true, "transition_levels": [{"charges": "+1/0", "above_valence_band_eV": 3.11, "below_conduction_band_eV": 0.79}, {"charges": "0/-1", "above_valence_band_eV": 3.11, "below_conduction_band_eV": 0.78}, {"charges": "-1/-3", "above_valence_band_eV": 3.27, "below_conduction_band_eV": 0.63}]}, "ground_state": {"method": "r²SCAN", "program": "our DFT code", "energy_above_hull_meV_per_atom": 0, "magnetic_order_without_4f_moments": "none"}, "notes_on_the_results": {"notes": ["VASP then ran HSE06 on five of the defect's structures and on the perfect cell, with the atoms held. Those are the states that were stable in r²SCAN or might become so, with any other spin that lay lowest in PBEsol but that neither of the two could hold, and the hybrid hasn't tested any other charge. The valence-band top is the perfect cell's highest level, moved by r²SCAN's step from its k-point to the true top, and the gap of 3.9 eV is HSE06's by our DFT code. These values leave out spin–orbit coupling, which narrows the ground state's gap by 0.14 eV. The 4f electrons of Sm are held in the core, so any band edge, level or trapping that they would bring is left out.", "As the Fermi level rises through the gap, the defect's charge goes from +1 to 0, then −1, then −3. (+1/0) lies 3.11 eV above the valence-band top and 0.79 eV below the conduction-band bottom. (0/−1) lies 3.11 eV above the valence-band top and 0.78 eV below the conduction-band bottom. (−1/−3) lies 3.27 eV above the valence-band top and 0.63 eV below the conduction-band bottom. It takes more than one electron at once, but there the charge −2 lies 0.01 eV higher, so near that a negative U isn't shown.", "Counting from the valence-band top, the study from r²SCAN's energies, in the same gap, has (+1/0) at 2.62 eV; (0/−3) unsettled at 3.45 eV. That study's energy at a charge of 0 isn't plain r²SCAN's, whose self-interaction tends to spread a carrier. The trapped electron's energy is taken from its orbital, as calculated in the same structure without that carrier.", "At a charge of +1, it has 8 O at 2.13 to 2.39 Å, where Sm had 8 O at 2.28 to 2.55 Å. At a charge of 0, with one unpaired electron and 66% of the atoms' spin on one Pt, it has 8 O at 1.99 to 2.43 Å, where Sm had 8 O at 2.28 to 2.55 Å. At a charge of −1, it has 8 O at 1.93 to 2.60 Å, where Sm had 8 O at 2.28 to 2.55 Å. At a charge of −3, it has 7 O at 1.98 to 2.45 Å, where Sm had 8 O at 2.28 to 2.55 Å (of which 1 O is now 3.32 Å away), and lies 0.4 Å off the site, and 2 O atoms have moved 0.6 to 0.7 Å towards the defect's site.", "With self-interaction taken out, the study in r²SCAN traps an electron 1.28 eV from the conduction-band bottom, at a charge of 0. Methods can differ by half an eV or more on such a carrier, even on one structure.", "The charge 0 is stable by only 0.01 eV, which is within this method's error, so it may not be stable at all. In the study in r²SCAN, the last electron at a charge of −1 and −3 is bound hardly more deeply, if at all, than one that traps itself in the perfect crystal, which gains 0.79 eV with its self-interaction avoided. So it may belong or pass to the host, and those charges may not be stable. In such a compound of Pt, HSE06's gap may be too wide as well as too narrow, and the levels' depths err with it.", "The remaining notes are on the crystal's structure and ground state.", "The ground state's band edges weren't searched for again with spin–orbit coupling, so its gap with that may be too wide."], "on_the_method": {"known_error": "Twenty donors' levels were 0.13 eV from measured ones on average, but the eight deeper than 0.1 eV were 0.3 off and the worst 1.2."}}, "run_times": {"this_property": ["Our DFT code, r²SCAN single point (18 atoms, 36 k-points): 8 s on 4 vCPUs (AMD EPYC).", "Our DFT code, HSE06 single point with band energies (18 atoms, 36 k-points, bands at 3 k-points): 2.1 min on 16 vCPUs (AMD EPYC).", "Our DFT code, r²SCAN single point with band energies (18 atoms, 5×5×5 k-mesh, bands at 4 k-points): 15 s on 4 vCPUs (AMD EPYC).", "Our DFT code, r²SCAN DFPT Γ-point phonons, permittivity and Born charges with their ground state (18 atoms, 36 k-points, 128-point k-mesh for the field's response in a reduced basis): 4.1 min on 16 vCPUs (AMD EPYC).", "pydefect, finite-size charge corrections, 30 runs: 2 to 5 s each on 4 vCPUs, summing to 74 s.", "Its runs, timed or not, include those on the perfect crystal, and the semilocal search for the defect's structures."]}}